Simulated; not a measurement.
{"formula": "K2YUTe4", "space_group": "P2/m", "property": "magnetic ground state among collinear orders", "method": {"name": "r²SCAN+rVV10", "program": "dft", "known_error": "On compounds of Ce, Yb and the actinides in our tests, it told rightly whether a magnet has a net moment or is an antiferromagnet in 29 of 41, and gave moments to 30 of 43 that have no magnetic order. Its competing phases and elements may have used any of our builds. Put on one zero, their energies agreed within 0.13 meV per atom in nine of ten, but about one magnetic run in fifty ended in another state."}, "notes": ["The moments are spins alone, and a site's is that within a sphere whose radius is about 0.4 of its atom's shortest bond.", "A partly filled 5f shell has several states in r²SCAN, and a calculation can end in one that is up to 0.1 eV per atom above the lowest, with another gap and another ranking of the magnetic orders.", "The moments on uranium are the spins alone, without the orbital moment, which opposes the spin and is usually as large or larger. The real moments on uranium, and their order, may be quite different, or they may vanish.", "Spin–orbit coupling, which is left out, splits the 5f bands of uranium, and may change the band gap markedly."], "caution": "Some of these results are doubtful; see the notes after them.", "structure": {"cell": {"a": 7.858, "b": 4.53, "c": 8.511, "beta": 107.86}, "sites": [["K", "1a", 0, 0, 0], ["K", "1e", 0.5, 0.5, 0], ["Y", "1f", 0, 0.5, 0.5], ["U", "1g", 0.5, 0, 0.5], ["Te", "2m", 0.2315, 0, 0.7133], ["Te", "2n", 0.2543, 0.5, 0.2833]], "relaxed_in": "r²SCAN+rVV10", "starting_structure": "a calculated one from the Alexandria database"}, "values": {"magnetic_order": "antiferromagnetic", "kind_of_order_is_decided_in_this_method": true, "net_moment_μB_per_formula_unit": 0.0, "site_moments_μB": {"U": [2.82, -2.82]}}, "ground_state": {"method": "r²SCAN+rVV10", "program": "dft", "energy_above_hull_meV_per_atom": 3}, "notes_on_the_results": {"notes": ["By their coarse meshes of k-points, the list's energies can be several meV off.", "Spins are parallel out to 4.53 Å, and opposed in all of the U–U pairs at 7.86 Å and in all at 8.51 Å. The spins form alternating (1 0 −1) layers, 6.6 Å apart.", "This is the lowest state found from nine collinear starts. The list's distances and energies, per U, are from rougher runs with fewer k-points, on the structure relaxed from parallel spins. With the two compared states relaxed and with the full k-points, this state lies 9.5 meV per U below parallel spins. The list leaves out further states, from −1.0 up.", "Its bands and formation energy have no values with spin–orbit coupling, since the further runs for that didn't find the crystal's gap again, even without the coupling.", "The sizes of their spin moments in μB with the coupling, and in brackets without it, are: U 2.68 (2.79).", "In r²SCAN+rVV10, a gap as narrow as this crystal's is often half the real one, or less."]}}